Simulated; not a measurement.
{"formula": "LiO2", "space_group": "P2_1/c", "property": "electric field gradients and quadrupole couplings", "method": {"name": "r²SCAN", "program": "dft", "known_error": "In our tests on 74 crystals, none a known magnet or with a U, 83 quadrupole couplings lay typically 10% from the measured ones, but small ones can be far off, and in four salts with nearly degenerate d orbitals Fe's Mössbauer splittings were mostly 1.6 to 3 times too large."}, "notes": ["The gradients are for atoms at rest. Vzz is the tensor's principal value of largest size. A coupling is the size of eQVzz/h, for the isotope's tabulated quadrupole moment Q (Stone, IAEA, INDC(NDS)-0833, 2021). A site's number counts its element's sites in the structure's order.", "The gradients are those of the magnetic state, whose order, uneven filling of the orbitals or slight distortion can give a site a gradient or an asymmetry that the structure's symmetry forbids. Where it makes a site's atoms differ, the largest is given. An NQR line leaves out the hyperfine field of that order, which would split it.", "The remaining notes are on the crystal's structure and ground state.", "r²SCAN can give a metal moments that are too large, or that the real one lacks, and can choose the wrong order."], "caution": "Some of these results are doubtful; see the notes after them.", "structure": {"cell": {"a": 4.549, "b": 4.818, "c": 6.292, "beta": 114.83}, "sites": [["Li", "4e", 0.2154, 0.1865, 0.2039], ["O", "4e", 0.0945, 0.7232, 0.6543], ["O", "4e", 0.3242, 0.5873, 0.2002]], "relaxed_in": "r²SCAN", "starting_structure": "a guess, made by putting other elements into another crystal's structure, and relaxing or resizing it with learned potentials"}, "values": {"sites": {"Li": {"Vzz_1e21_V_per_m2": 0.16, "asymmetry": 0.43, "Vzz_axis": "at 76° to its shortest bond (to O)", "isotope": "7Li", "quadrupole_coupling_size_MHz": 0.153, "highest_NQR_line_MHz": 0.079}, "O1": {"Vzz_1e21_V_per_m2": 23.4, "asymmetry": 0.88, "isotope": "17O", "quadrupole_coupling_size_MHz": 14.5, "highest_NQR_line_MHz": 3.9}, "O2": {"Vzz_1e21_V_per_m2": -23.6, "asymmetry": 0.94, "isotope": "17O", "quadrupole_coupling_size_MHz": 14.6, "highest_NQR_line_MHz": 3.9}}}, "ground_state": {"method": "r²SCAN", "program": "dft", "energy_above_hull_meV_per_atom": 78, "magnetic_order": "ferromagnetic", "kind_of_order_is_decided_in_this_method": false}, "notes_on_the_results": {"notes": ["At O1 and O2, a coarser mesh of k-points may change the gradient by up to a quarter, or by 0.04 × 10²¹ V/m² where it is small.", "Where the asymmetry is near 1, Vzz's sign and axis say little.", "The remaining notes are on the crystal's structure and ground state.", "The crystal's relaxation moved far from the starting structure.", "Another structure of this formula, one from the Materials Project in space group Pnnm, lies 38 meV per atom below the crystal.", "The magnetic order is undecided, since the lowest states are too close to rank with confidence.", "The gap depends on the order: in r²SCAN and on the same k-points, another state, with opposed spins and no net moment, has a gap of 0.31 eV.", "The crystal's O₂ or O₃ groups have unpaired electrons, which r²SCAN spreads into a band. The superoxides of K, Rb and Cs are really insulators (Kováčik et al., 2012, arXiv:1206.1423), and this crystal may well be one too."]}, "run_times": {"this_property": ["r²SCAN single point with electric field gradients, 2 runs (12 atoms, spin-polarised): 22 s (672 k-points) and 44 s (1,512 k-points) on 16 vCPUs (AMD EPYC)."]}}